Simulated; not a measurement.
{"formula": "GdRu2P2", "space_group": "I4/mmm", "property": "magnetic ground state among collinear orders", "method": {"name": "r²SCAN", "program": "dft", "known_error": "On compounds whose moments are Gd's in our tests, it told rightly whether a magnet has a net moment or is an antiferromagnet in 74 of 88, and gave a net moment to 14 of the 68 antiferromagnets."}, "notes": ["The moments are spins alone, and a site's is that within a sphere whose radius is about 0.4 of its atom's shortest bond.", "r²SCAN can choose the wrong magnetic order in a metal."], "caution": "Some of these results are doubtful; see the notes after them.", "structure": {"cell": {"a": 4.037, "c": 9.676}, "sites": [["Gd", "2a", 0, 0, 0], ["Ru", "4d", 0, 0.5, 0.25], ["P", "4e", 0, 0, 0.3724]], "relaxed_in": "r²SCAN", "starting_structure": "a calculated one from the Materials Project"}, "values": {"magnetic_order": "antiferromagnetic", "kind_of_order_is_decided_in_this_method": true, "net_moment_μB_per_formula_unit": 0.0, "site_moments_μB": {"Gd": [7.07, -7.07]}, "list_of_orders": [{"order": "the ground state's order (spins opposed in none of the Gd–Gd pairs at 4.04 Å and all at 5.62 Å)", "energy_meV_per_magnetic_atom": -20}, {"order": "spins opposed in all of the Gd–Gd pairs at 4.04 Å and half at 5.62 Å", "energy_meV_per_magnetic_atom": -12.8}, {"order": "spins opposed in half of the Gd–Gd pairs at 4.04 Å and half at 5.62 Å", "energy_meV_per_magnetic_atom": -5.7}, {"order": "parallel spins", "energy_meV_per_magnetic_atom": 0}]}, "ground_state": {"method": "r²SCAN", "program": "dft", "energy_above_hull_meV_per_atom": 0}, "notes_on_the_results": {"notes": ["By their coarse meshes of k-points, the list's energies can be several meV off.", "One compound that might be among its lowest competing phases, Gd₅Ru₁₉P₁₂ (from the Materials Project, space group P-62m, with 36 atoms in its primitive cell), went uncalculated, so the energy above the hull may be too low.", "Spins are parallel out to 4.04 Å, and opposed in all of the Gd–Gd pairs at 5.62 Å and in none at 5.71 Å. The spins form alternating (001) layers, 4.8 Å apart.", "This is the lowest state found from four collinear starts. The list's distances and energies, per Gd, are from rougher runs with fewer k-points, on the structure relaxed from parallel spins. With the full k-points, and relaxed only where that promised a gain, this state lies 18.9 meV per Gd below parallel spins."]}}